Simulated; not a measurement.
{"formula": "EuSb2O4Cl", "space_group": "P4/mmm", "property": "orbital make-up of the electronic states", "method": {"name": "r²SCAN, with Löwdin's projections of the states", "program": "our DFT code", "known_error": "In our tests on 61 crystals, our DFT code and VASP agreed within 0.05 eV on a centre and 1 point on a share nine times in ten, but another choice of orbitals often changes a share by 10 to 60% of itself, and typically moves a centre by 0.1 eV, or by 0.3 for an early metal's d and 0.7 for a metal's p."}, "notes": ["Our DFT code projects the states on free atoms' orbitals, made orthogonal by Löwdin's method, and our own script averages over energy, so counts and shares are approximate.", "A shell's centre is the mean energy of the middle 80% of its filled states, over all its element's atoms, and its marks are the means around their 10% and 90% points. Its count includes its share of the bonds, so a formally empty shell has one too.", "What a shell has below the lowest energy that is counted, as in the 2s bands of N, O and F, is left out, so its count can be short.", "Energies are from the valence-band top, and states are counted down to −12 eV, or −17 for Sb 5s. A shell may have gaps between its marks, so its centre is a mean and needn't be a level. Weight in a distant band can pull a mark far out, and the centre too.", "The shares of the highest filled and the lowest empty state are means over any states that are degenerate with them. Those within 0.3 eV can differ, since a flatter band nearby can outweigh that state.", "The rest of the states lies in shells that aren't named, such as most elements' outer s, or in no orbital, as between the atoms. Most metals' empty p shells aren't projected on, so their neighbours' counts and shares take in part of that weight.", "The d shell of Eu is wide enough to take in part of the neighbours' states, so its weight in the filled states can be too high.", "These states are calculated without spin–orbit coupling, which would split Eu 4f and Sb 5p.", "The remaining notes are on the crystal's structure and ground state.", "r²SCAN puts Eu's filled 4f levels too high, which narrows the gap of a compound of divalent Eu or closes it, and its volume can be 5% too small. It also binds trivalent Eu too weakly, by about 0.6 eV for each Eu atom beyond its usual error, in our test against measurement.", "Beside the open 4f shell of trivalent Ce, Eu or Yb, the gap in r²SCAN usually opens at the 4f levels, and was 4 to 8 times too narrow in our tests on five oxides.", "r²SCAN can choose the wrong magnetic order, or give one to a crystal that really has none."], "caution": "The crystal's structure or ground state is in some doubt; see the notes after the results.", "values": {"filled_shells": {"Eu 5d": {"electrons_per_atom": 1.1, "centre_eV": -3.98, "lower_mark_eV": -6.8, "upper_mark_eV": -1.8}, "Eu 4f": {"electrons_per_atom": 6.2, "centre_eV": -1.45, "lower_mark_eV": -2.2, "upper_mark_eV": -0.8}, "Sb 5s": {"electrons_per_atom": 1.6, "centre_eV": -6.52, "lower_mark_eV": -9.7, "upper_mark_eV": -0.8}, "Sb 5p": {"electrons_per_atom": 1.5, "centre_eV": -4.14, "lower_mark_eV": -5.6, "upper_mark_eV": -1.2}, "O 2p": {"electrons_per_atom": 4.9, "centre_eV": -3.44, "lower_mark_eV": -6.4, "upper_mark_eV": -1.5}, "Cl 3p": {"electrons_per_atom": 5.6, "centre_eV": -2.08, "lower_mark_eV": -4.0, "upper_mark_eV": -1.0}}, "shares_within_0.3_eV_of_the_valence_band_top_percent": {"Cl 3p": 36, "O 2p": 28, "Sb 5s": 20, "Sb 5p": 10, "Eu 4f": 4, "Eu 5d": 1, "the rest": 2}, "shares_within_0.3_eV_of_the_conduction_band_bottom_percent": {"Eu 4f": 83, "O 2p": 13, "Cl 3p": 1, "Sb 5p": 1, "the rest": 2}, "shares_of_the_highest_filled_state_percent": {"Cl 3p": 39, "O 2p": 28, "Sb 5s": 21, "Sb 5p": 11, "the rest": 1}, "shares_of_the_lowest_empty_state_percent": {"Eu 4f": 89, "O 2p": 5, "Sb 5p": 1, "Cl 3p": 1, "the rest": 3}}, "structure": {"cell": {"a": 3.799, "c": 8.86}, "sites": [["Eu", "1a", 0, 0, 0], ["Sb", "2h", 0.5, 0.5, 0.2806], ["O", "4i", 0, 0.5, 0.1644], ["Cl", "1b", 0, 0, 0.5]], "relaxed_in": "r²SCAN", "starting_structure": "a calculated one from the Alexandria database"}, "ground_state": {"method": "r²SCAN", "program": "our DFT code", "energy_above_hull_meV_per_atom": 33, "magnetic_order": "antiferromagnetic"}, "notes_on_the_results": {"notes": ["The remaining notes are on the crystal's structure and ground state.", "Another structure of this formula, one built by analogy with a form of YSb₂O₄Cl, in space group P42_12, lies 32 meV per atom below the crystal.", "Its Eu has a moment of about 6 μB, which marks it as trivalent, or nearly so. The real trivalent ion has no moment in its ground state, since its orbital moment, which is left out here, cancels its spin. r²SCAN also puts its one empty majority-spin 4f level at or just above the Fermi level, which closes any real gap or makes it far too narrow."]}, "run_times": {"this_property": ["Our DFT code, r²SCAN single point with density of states (16 atoms, 6×6×6 k-mesh, 11×11×11 k-mesh for the density of states, spin-polarised): 40 s on 16 vCPUs (Intel Xeon)."]}}